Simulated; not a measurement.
{"formula": "Y2O2(CO3)", "space_group": "Cmcm", "property": "infrared spectrum", "method": {"name": "r²SCAN, from the harmonic vibrations at Γ and the Born charges", "program": "dft", "known_error": "In our tests of r²SCAN on 200 measured infrared and Raman lines of 41 crystals, half of the frequencies were within 1.6% and nine in ten within 7%, soft ones worst, but no intensity was compared with a measurement."}, "notes": ["By symmetry, the optical modes are 8Ag + 5B1g + 3B2g + 8B3g, seen in Raman spectra alone; 7B1u + 7B2u + 4B3u, seen in infrared spectra alone; and 3Au, seen in neither.", "Only a few kinds of bond are examined in naming a mode's motion, so it may also stretch others.", "The lines are at their harmonic, transverse frequencies. Stability away from Γ wasn't calculated. Intensities are areas, averaged over directions and for a mole of the formula as it's written. A relative one has the largest as 100, and is null where symmetry forbids the line. Brackets give the direction of the field that is absorbed. Only the main shares of the kinetic energy are given.", "The remaining notes are on the crystal's structure and ground state.", "The gap in r²SCAN is typically 20 to 30% too narrow, by our tests."], "caution": "The crystal's structure or ground state is in some doubt; see the notes after the results.", "structure": {"cell": {"a": 3.766, "b": 6.834, "c": 15.062}, "sites": [["Y", "8f", 0, 0.1654, 0.0933], ["C", "4c", 0, 0.428, 0.25], ["O", "4c", 0, 0.2425, 0.25], ["O", "8f", 0, 0.1633, 0.5576], ["O", "8f", 0, 0.4837, 0.6744]], "relaxed_in": "r²SCAN", "starting_structure": "a calculated one, made by putting other elements into a structure from the Materials Project or the Crystallography Open Database and relaxing it with the learned potential PET-OMat"}, "values": {"infrared_active_lines": 18, "strongest_line_cm-1": 1481, "its_intensity_km_per_mol": 1867, "total_intensity_km_per_mol": 6971, "highest_polar_longitudinal_frequency_cm-1": 1577, "lines": [{"frequency_cm-1": 58, "symmetry": "Au", "relative_intensity": null, "raman_active": false, "kinetic_energy": "Y 83%, O 17%"}, {"frequency_cm-1": 77, "symmetry": "B1u (∥ c)", "relative_intensity": 0, "raman_active": false, "kinetic_energy": "Y 90%"}, {"frequency_cm-1": 109, "symmetry": "B1g", "relative_intensity": null, "raman_active": true, "kinetic_energy": "Y 63%, O 31%"}, {"frequency_cm-1": 111, "symmetry": "Ag", "relative_intensity": null, "raman_active": true, "kinetic_energy": "Y 63%, O 30%"}, {"frequency_cm-1": 126, "symmetry": "B2g", "relative_intensity": null, "raman_active": true, "kinetic_energy": "Y 93%"}, {"frequency_cm-1": 129, "symmetry": "B3g", "relative_intensity": null, "raman_active": true, "kinetic_energy": "Y 97%"}, {"frequency_cm-1": 156, "symmetry": "B2u (∥ b)", "relative_intensity": 4, "raman_active": false, "kinetic_energy": "Y 68%, O 29%"}, {"frequency_cm-1": 161, "symmetry": "Ag", "relative_intensity": null, "raman_active": true, "kinetic_energy": "O 54%, Y 35%", "motion": "shifts CO₃ groups"}, {"frequency_cm-1": 163, "symmetry": "B2u (∥ b)", "relative_intensity": 14, "raman_active": false, "kinetic_energy": "O 51%, Y 40%", "motion": "shifts CO₃ groups"}, {"frequency_cm-1": 173, "symmetry": "B3u (∥ a)", "relative_intensity": 13, "raman_active": false, "kinetic_energy": "O 62%, Y 23%, C 15%", "motion": "shifts CO₃ groups"}, {"frequency_cm-1": 174, "symmetry": "B3g", "relative_intensity": null, "raman_active": true, "kinetic_energy": "Y 54%, O 37%"}, {"frequency_cm-1": 174, "symmetry": "B1g", "relative_intensity": null, "raman_active": true, "kinetic_energy": "O 53%, Y 33%", "motion": "shifts CO₃ groups"}, {"frequency_cm-1": 234, "symmetry": "B1u (∥ c)", "relative_intensity": 19, "raman_active": false, "kinetic_energy": "O 78%, Y 17%"}, {"frequency_cm-1": 269, "symmetry": "B3g", "relative_intensity": null, "raman_active": true, "kinetic_energy": "O 93%", "motion": "turns CO₃ groups"}, {"frequency_cm-1": 269, "symmetry": "Ag", "relative_intensity": null, "raman_active": true, "kinetic_energy": "Y 96%"}, {"frequency_cm-1": 286, "symmetry": "B3u (∥ a)", "relative_intensity": 11, "raman_active": false, "kinetic_energy": "O 94%", "motion": "turns CO₃ groups"}, {"frequency_cm-1": 287, "symmetry": "B1g", "relative_intensity": null, "raman_active": true, "kinetic_energy": "O 96%", "motion": "turns CO₃ groups"}, {"frequency_cm-1": 292, "symmetry": "Au", "relative_intensity": null, "raman_active": false, "kinetic_energy": "O 88%", "motion": "turns CO₃ groups"}, {"frequency_cm-1": 293, "symmetry": "B1u (∥ c)", "relative_intensity": 16, "raman_active": false, "kinetic_energy": "O 80%", "motion": "stretches Y–O"}, {"frequency_cm-1": 297, "symmetry": "B2g", "relative_intensity": null, "raman_active": true, "kinetic_energy": "O 94%", "motion": "turns CO₃ groups"}, {"frequency_cm-1": 363, "symmetry": "B3g", "relative_intensity": null, "raman_active": true, "kinetic_energy": "O 53%, Y 33%", "motion": "stretches Y–O"}, {"frequency_cm-1": 368, "symmetry": "B2u (∥ b)", "relative_intensity": 43, "raman_active": false, "kinetic_energy": "O 91%", "motion": "stretches Y–O"}, {"frequency_cm-1": 374, "symmetry": "B1u (∥ c)", "relative_intensity": 2, "raman_active": false, "kinetic_energy": "O 91%", "motion": "stretches Y–O"}, {"frequency_cm-1": 382, "symmetry": "B3u (∥ a)", "relative_intensity": 36, "raman_active": false, "kinetic_energy": "O 92%", "motion": "stretches Y–O"}, {"frequency_cm-1": 390, "symmetry": "Au", "relative_intensity": null, "raman_active": false, "kinetic_energy": "O 95%", "motion": "stretches Y–O"}, {"frequency_cm-1": 422, "symmetry": "Ag", "relative_intensity": null, "raman_active": true, "kinetic_energy": "O 98%", "motion": "stretches Y–O"}, {"frequency_cm-1": 423, "symmetry": "B3g", "relative_intensity": null, "raman_active": true, "kinetic_energy": "O 98%", "motion": "stretches Y–O"}, {"frequency_cm-1": 428, "symmetry": "B1g", "relative_intensity": null, "raman_active": true, "kinetic_energy": "O 97%", "motion": "stretches Y–O"}, {"frequency_cm-1": 431, "symmetry": "B2g", "relative_intensity": null, "raman_active": true, "kinetic_energy": "O 98%", "motion": "stretches Y–O"}, {"frequency_cm-1": 452, "symmetry": "B1u (∥ c)", "relative_intensity": 36, "raman_active": false, "kinetic_energy": "O 90%", "motion": "stretches Y–O"}, {"frequency_cm-1": 465, "symmetry": "Ag", "relative_intensity": null, "raman_active": true, "kinetic_energy": "O 96%"}, {"frequency_cm-1": 471, "symmetry": "B3g", "relative_intensity": null, "raman_active": true, "kinetic_energy": "O 93%", "motion": "stretches Y–O"}, {"frequency_cm-1": 576, "symmetry": "B2u (∥ b)", "relative_intensity": 0, "raman_active": false, "kinetic_energy": "O 82%, Y 18%", "motion": "stretches Y–O"}, {"frequency_cm-1": 673, "symmetry": "B2u (∥ b)", "relative_intensity": 1, "raman_active": false, "kinetic_energy": "O 89%", "motion": "bends CO₃ groups"}, {"frequency_cm-1": 674, "symmetry": "Ag", "relative_intensity": null, "raman_active": true, "kinetic_energy": "O 89%", "motion": "bends CO₃ groups"}, {"frequency_cm-1": 759, "symmetry": "B1u (∥ c)", "relative_intensity": 0, "raman_active": false, "kinetic_energy": "O 94%", "motion": "bends CO₃ groups"}, {"frequency_cm-1": 761, "symmetry": "B3g", "relative_intensity": null, "raman_active": true, "kinetic_energy": "O 95%", "motion": "bends CO₃ groups"}, {"frequency_cm-1": 848, "symmetry": "B1g", "relative_intensity": null, "raman_active": true, "kinetic_energy": "C 78%, O 22%", "motion": "bends CO₃ groups"}, {"frequency_cm-1": 848, "symmetry": "B3u (∥ a)", "relative_intensity": 3, "raman_active": false, "kinetic_energy": "C 78%, O 22%", "motion": "bends CO₃ groups"}, {"frequency_cm-1": 1110, "symmetry": "B2u (∥ b)", "relative_intensity": 3, "raman_active": false, "kinetic_energy": "O 99%", "motion": "stretches C–O symmetrically"}, {"frequency_cm-1": 1110, "symmetry": "Ag", "relative_intensity": null, "raman_active": true, "kinetic_energy": "O 99%", "motion": "stretches C–O symmetrically"}, {"frequency_cm-1": 1469, "symmetry": "B2u (∥ b)", "relative_intensity": 70, "raman_active": false, "kinetic_energy": "C 70%, O 30%", "motion": "stretches C–O antisymmetrically"}, {"frequency_cm-1": 1469, "symmetry": "Ag", "relative_intensity": null, "raman_active": true, "kinetic_energy": "C 70%, O 30%", "motion": "stretches C–O antisymmetrically"}, {"frequency_cm-1": 1481, "symmetry": "B1u (∥ c)", "relative_intensity": 100, "raman_active": false, "kinetic_energy": "C 73%, O 27%", "motion": "stretches C–O antisymmetrically"}, {"frequency_cm-1": 1577, "symmetry": "B3g", "relative_intensity": null, "raman_active": true, "kinetic_energy": "C 71%, O 29%", "motion": "stretches C–O antisymmetrically"}]}, "ground_state": {"method": "r²SCAN", "program": "dft", "energy_above_hull_meV_per_atom": 32, "magnetic_order": "none"}, "notes_on_the_results": {"notes": ["The Born charges, as means over directions and each element's atoms, are 3.76 for Y, 2.38 for C and −1.98 for O. A line's dipole needn't follow from the mean Born charges, since their principal values run from 0.19 to 3.86 for C and from −3.02 to −0.57 for O.", "The remaining notes are on the crystal's structure and ground state.", "The crystal lies 32 meV per atom above another structure of this formula, one built by analogy with a form of La₂CO₅, in space group C2/c."]}, "run_times": {"this_property": ["r²SCAN DFPT Γ-point phonons, permittivity and Born charges with their ground state (16 atoms, 48 k-points, further k-points of its own for the field's response): 25 s on 16 vCPUs (AMD EPYC)."]}}